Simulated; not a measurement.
{"formula": "CaLa4Y3Se8", "space_group": "R-3m", "property": "orbital make-up of the electronic states", "method": {"name": "r²SCAN+rVV10, with Löwdin's projections of the states", "program": "our DFT code", "known_error": "In our tests on 61 crystals, our DFT code and VASP agreed within 0.05 eV on a centre and 1 point on a share nine times in ten, but another choice of orbitals often changes a share by 10 to 60% of itself, and typically moves a centre by 0.1 eV, or by 0.3 for an early metal's d and 0.7 for a metal's p."}, "notes": ["Our DFT code projects the states on free atoms' orbitals, made orthogonal by Löwdin's method, and our own script averages over energy, so counts and shares are approximate.", "A shell's centre is the mean energy of the middle 80% of its filled states, over all its element's atoms, and its marks are the means around their 10% and 90% points. Its count includes its share of the bonds, so a formally empty shell has one too.", "Energies are from the Fermi level, and states are counted down to −12 eV, or −17 for La 5d, Y 4d and Se 4p. A shell may have gaps between its marks, so its centre is a mean and needn't be a level. Weight in a distant band can pull a mark far out, and the centre too.", "Densities of states are of both spins, and are converged to about 5%, except beside narrow peaks and in dips. Those at the Fermi level are averaged over about 0.1 eV, so beside a steep edge they take in its tail.", "The rest of the states lies in shells that aren't named, such as most elements' outer s, or in no orbital, as between the atoms. Most metals' empty p shells aren't projected on, so their neighbours' counts and shares take in part of that weight.", "The empty d shell of Ca is projected on for the shares, and not for the counts.", "The d shells of Ca, La and Y are wide enough to take in part of the neighbours' states, so their weight in the filled states and at the Fermi level can be too high.", "The f shell of La is empty in the free atom, so its count is mixed in from other states, and its weight in the filled states and at the Fermi level depends much on the projection.", "These states are calculated without spin–orbit coupling, which would split Se 4p."], "values": {"filled_shells": {"La 5d": {"electrons_per_atom": 2.2, "centre_eV": null, "lower_mark_eV": null, "upper_mark_eV": -0.3}, "La 4f": {"electrons_per_atom": 0.2, "centre_eV": -2.35, "lower_mark_eV": -5.0, "upper_mark_eV": -0.1}, "Y 4d": {"electrons_per_atom": 2.1, "centre_eV": null, "lower_mark_eV": null, "upper_mark_eV": -0.3}, "Se 4p": {"electrons_per_atom": 4.6, "centre_eV": -4.72, "lower_mark_eV": -5.8, "upper_mark_eV": -3.9}}, "states_at_the_fermi_level_per_eV_per_atom": 0.55, "mean_states_per_eV_per_atom_in_ranges_from_the_fermi_level": {"−1.5 to 0 eV": 0.28, "−0.3 to 0 eV": 0.43, "0 to 0.3 eV": 0.54, "0 to 1.5 eV": 1.05}, "shares_at_the_fermi_level_percent": {"La 5d": 48, "Y 4d": 26, "La 4f": 10, "Se 4p": 7, "Ca 3d": 3, "the rest": 6}, "states_at_the_fermi_level_per_eV_per_atom_of_its_element": {"Ca 3d": 0.27, "La 5d": 1.06, "La 4f": 0.22, "Y 4d": 0.75, "Se 4p": 0.075}}, "structure": {"cell": {"a": 8.32, "c": 20.806}, "sites": [["Ca", "3a", 0, 0, 0], ["La", "3b", 0, 0, 0.5], ["La", "9d", 0.5, 0, 0.5], ["Y", "9e", 0.5, 0, 0], ["Se", "6c", 0, 0, 0.2565], ["Se", "18h", 0.1661, 0.8339, 0.5897]], "relaxed_in": "r²SCAN+rVV10", "starting_structure": "a calculated one from the Alexandria database"}, "ground_state": {"method": "r²SCAN+rVV10", "program": "our DFT code", "energy_above_hull_meV_per_atom": 14, "magnetic_order": "none"}, "notes_on_the_results": {"notes": ["Part of La 5d lies far down, among the s bands, which pull its lower mark down to −9.7 eV, and can pull its centre too, which comes out at −3.32 eV, so neither is given as a value.", "Part of Y 4d lies far down, among the s bands, which pull its lower mark down to −10.4 eV, and can pull its centre too, which comes out at −3.77 eV, so neither is given as a value.", "Within 1.5 eV of the Fermi level the density of states, per eV and atom and averaged over about 0.1 eV, is highest (3.68) at the upper end of that range. Within 1.5 eV of the Fermi level it is lowest (0.10) at the lower end of that range."]}, "run_times": {"this_property": ["Our DFT code, r²SCAN+rVV10 single point with density of states, 2 runs (16 atoms, 5×5×5 k-mesh, 10×10×10 k-mesh for the density of states): 34 to 96 s each on 16 vCPUs.", "Of these, the runs added for the analysis of the shells (methods run: r²SCAN+rVV10) used 26 vCPU-minutes.", "Of these, the runs added for the analysis of the Fermi level (methods run: r²SCAN+rVV10) used 9.1 vCPU-minutes.", "A calculation may also rest on runs that weren't added for it."]}}